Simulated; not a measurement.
{"formula": "Bi2O3", "space_group": "Pm", "property": "effective masses", "method": {"name": "r²SCAN without spin–orbit coupling or phonons, as the bare bands' conductivity masses, averaged over each edge's carriers at 300 K", "program": "The DFT code and BoltzTraP2 26.3.1", "known_error": "Without spin–orbit coupling, masses in compounds of Tl, Pb, Bi, Po or At can be far off, and in our tests on two lead chalcogenides were about four times the measured ones or more."}, "notes": ["A carrier's mass is the harmonic mean over directions.", "The distance to the next band is the least at one k-point, among the states within 0.1 eV of the edge.", "Spin–orbit coupling on its heavy atoms can change the masses markedly.", "Coordinates of k are in the reciprocal axes of the conventional cell.", "The remaining notes are on the crystal's structure and ground state.", "With spin–orbit coupling a gap in r²SCAN is usually too narrow, so it needn't be nearer the real one than the gap without."], "values": {"electron_mass_mₑ": 1.1, "electron_masses_by_direction_mₑ": {"along b": 0.72, "at 8° from [101]": 1.1, "at 23° from [10−1]": 3.0}, "electron_density_of_states_mass_mₑ": 2.0, "effective_density_of_conduction_states_at_300_K_per_cm3": 7.3e+19, "conduction_bottom_at": "near k = (0.25, 0.5, 0.31)", "distance_to_the_next_conduction_band_eV": 1.81, "hole_mass_mₑ": 2.1, "hole_masses_by_direction_mₑ": {"at 3° from c": 1.7, "along b": 2.1, "at 3° from the normal to the bc plane": 2.9}, "hole_density_of_states_mass_mₑ": 2.1, "effective_density_of_valence_states_at_300_K_per_cm3": 7.8e+19, "valence_top_at": "zone-boundary point k = (0.5, 0, 0)", "distance_to_the_next_valence_band_eV": 0.75}, "structure": {"cell": {"a": 4.281, "b": 3.664, "c": 5.568, "beta": 95.67}, "sites": [["Bi", "1a", 0, 0, 0], ["Bi", "1b", 0.4503, 0.5, 0.4603], ["O", "1a", 0.246, 0, 0.6538], ["O", "1a", 0.4627, 0, 0.1867], ["O", "1b", 1.0091, 0.5, 0.2323]], "relaxed_in": "r²SCAN", "starting_structure": "a calculated one from the Alexandria database"}, "ground_state": {"method": "r²SCAN", "program": "dft", "energy_above_hull_meV_per_atom": 111, "magnetic_order": "none"}, "notes_on_the_results": {"notes": ["The remaining notes are on the crystal's structure and ground state.", "The crystal lies 111 meV per atom above another structure of this formula, a measured one (COD 1526458) in space group P2_1/c.", "Without spin–orbit coupling, a wide gap in r²SCAN of an oxide of Bi is typically within about 10% of the measured edge of absorption."]}, "run_times": {"this_property": ["r²SCAN single point with band energies, 6 runs (5 atoms, 96 k-points): from 8 s (bands at 1 k-point) to 24 s (bands at 320 k-points) on 4 vCPUs (Intel Xeon), summing to 1.8 min.", "BoltzTraP2, band interpolation and Boltzmann transport (5 atoms, 3 bands, 676 irreducible k-points): 11 s on 4 vCPUs (Intel Xeon).", "Together these used 7.7 vCPU-minutes."]}}